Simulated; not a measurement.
{"formula": "HfW2O8", "space_group": "P2_13", "property": "point defect", "of": {"defect": "Ce on Hf's site"}, "method": {"name": "r²SCAN supercell at one k-point, searched from several starting structures in PBEsol, corrected for its size, and set against HSE06's band edges", "program": "VASP 6.6.1, with our DFT code for the band edges and the permittivity, and pydefect 0.10.1 for the correction", "known_error": "Levels of a 4f shell weren't checked against measurement, but in r²SCAN Eu's lay 1.1 and 2.9 eV nearer the valence band, in two crystals, than an empirical model of spectra puts them; formation energies were 0.5 eV off for Schottky and Frenkel pairs, nearly all in halides, and a like calculation of neutral oxygen vacancies was 0.8 eV off."}, "notes": ["The band edges are HSE06's, by our DFT code, 5.4 eV apart. Aligned by the mean electrostatic potential, HSE06's valence-band top lies 0.69 eV below r²SCAN's, and its conduction-band bottom 0.42 eV above r²SCAN's, whose gap is 4.33 eV with the supercell's settings. These values leave out spin–orbit coupling, which narrows the ground state's gap by 0.07 eV. Unless it is said below, a deep level stays put while those edges move, so its depth changes by that edge's shift.", "An electron that might trap itself beside it wasn't sought. This Ce has no valence electron left to give once the defect's charge is 0, so at +2 the further holes are on the host's atoms. Only the nearest neighbours are listed, so longer bonds may be left out.", "The remaining notes are on the crystal's structure and ground state.", "In a wide-gap oxide of Ti, V, Nb, Ta, Mo or W, the gap in r²SCAN is typically 0 to 15% below the measured edge of absorption, by our tests."], "caution": "Some of these results are doubtful; see the notes after them.", "structure": {"cell": {"a": 9.171}, "sites": [["Hf", "4a", 0.2515, 0.2515, 0.2515], ["W", "4a", 0.5913, 0.5913, 0.5913], ["W", "4a", 0.8509, 0.8509, 0.8509], ["O", "4a", 0.4834, 0.4834, 0.4834], ["O", "4a", 0.7418, 0.7418, 0.7418], ["O", "12b", 0.038, 0.8069, 0.8178], ["O", "12b", 0.0446, 0.3028, 0.188]], "relaxed_in": "r²SCAN", "starting_structure": "a calculated one from the Materials Project"}, "values": {"stable_charges": null, "transition_levels": null}, "ground_state": {"method": "r²SCAN", "program": "our DFT code", "energy_above_hull_meV_per_atom": 40, "magnetic_order": "none"}, "notes_on_the_results": {"notes": ["Charges from +4 to −2 were calculated, in a supercell of 88 atoms whose images lie 13.0 Å apart. There, at one mean-value k-point, away from Γ, VASP relaxed 24 defect structures with PBEsol, and then, with r²SCAN, the best at each charge that the defect held. A relaxation stops, often at its first step in the second functional, once it is predicted to gain under 4 meV more in the first or 8 meV in the second, and that gain is counted. One that runs out of steps may have up to 50 meV left. The size correction (after Kumagai and Oba) uses a static permittivity of 10.3.", "The defect's levels aren't settled, since at a charge of 0 a run didn't finish or didn't settle, and at a charge of +4 and +3 the whole cell rearranged. Started from the same rearrangement, the perfect supercell gains nothing that matters in PBEsol, so the rearrangement is the defect's own, and reaches too far for this cell.", "The study goes on without counting those runs of the defect, so none of the numbers below is settled. That leaves no calculated state at a charge of +4 and +3, though one there may be stable. It may lie far lower, so any formation energy below may be far too high, and any charge beyond those that were calculated is a guess. As the Fermi level rises through the gap, the defect's charge goes from +2 to +1, then 0, then −1. (+2/+1) isn't settled: it comes out 0.50 eV above the valence-band top and 4.94 eV below the conduction-band bottom, but would move towards the trapped hole's level by as much as that one is too deep. The crossing (+2/0) doesn't depend on that, and lies 0.70 eV above the valence-band top. (+1/0) lies 0.89 eV above the valence-band top and 4.54 eV below the conduction-band bottom: its hole traps itself on a pair of O that were 2.75 Å apart. That comes from the closed shell's own orbital, counted from the band edge, which avoids the self-interaction that spreads such a carrier. This level moves with that edge, so HSE06's shift is no part of its depth. This study doesn't try the perfect crystal, which may trap a hole as deeply by itself. (0/−1) lies 3.43 eV above the valence-band top and 2.01 eV below the conduction-band bottom.", "At a charge of 0, it has 6 O at 2.20 to 2.25 Å, where Hf had 6 O at 2.04 to 2.09 Å. At a charge of −1, with one unpaired electron and 97% of the atoms' spin on one Ce, it has 6 O at 2.34 Å, where Hf had 6 O at 2.04 to 2.09 Å. At a charge of +2, it has 7 O at 2.15 to 2.59 Å, where Hf had 6 O at 2.04 to 2.09 Å, and lies 0.4 Å off the site, and one O atom has moved 1.8 Å towards the defect's site, and two O have formed a bond of 1.45 Å. At a charge of +1 the defect has the trapped hole. It is shared by two O, which close from 2.75 to 2.43 Å and hold 48% and 36% of its orbital.", "Formation energy, not settled: 0.77 eV with the Fermi level in mid-gap (−0.63 eV at the valence-band top and −1.25 eV at the conduction-band bottom), under the conditions of growth that favour the defect most, with chemical potentials, counted from the elements at 0 K, of −7.15 eV for Ce and −7.40 eV for Hf, in equilibrium with solid HfO₂ from the Materials Project and solid CeO₂ from the Materials Project. Where the energy is below zero, the defect would form until it had moved the Fermi level. These energies put the crystal 40 meV per atom above its competing phases of other formulas, so it is taken as level with them, which narrows the chemical potentials' range or fixes them.", "At a charge of −1 the defect can capture a hole from the valence-band top, which frees 3.43 eV. Its luminescence isn't settled, since its levels aren't, so these numbers are only for information. The atoms then move, by 4.6 amu^½ Å in mass-weighted distance, and give 0.85 eV to phonons, so the emission peaks at 2.57 eV. Of that relaxation, 0.29 eV is the correction for the cell's size, mostly for the ions' polarisation beyond it. The motion and its forces are only those within the cell. By the forces that set off that motion, the phonons' mean energy is 76 meV, and so the Huang–Rhys factor is 11. That makes the band 0.60 eV wide at half its height in the cold, and 0.63 eV at 300 K. The two states' parabolas cross 1.9 eV up, which is the classical barrier to capture without light. Any error in HSE06's gap passes into these energies.", "At a charge of +4, +3 and 0 at least one starting structure didn't settle, or rearranged the whole cell, and is left out. Where Ce has a partly filled d or f shell, its levels are less sure, since r²SCAN misplaces such a shell. Spin–orbit coupling is left out, though it is strong in the f shell of Ce. Not every starting structure settled in the search for a distortion that traps a hole at a charge of 0, so a lower state at a charge of +1 may have been missed.", "These further numbers aren't settled. States at a charge of +4 and +3 aren't counted, since the whole cell rearranged. If they are counted, then by r²SCAN's own states, at +4, +3, +2, 0, −1 and −2, without the trapped one, (+4/+3) lies 0.02 eV above the valence-band top, and (+3/0) lies 1.00 eV above the valence-band top. At a charge of +1 the search for a trapped hole found one that is bound by 1.07 eV, but its level reached the gap's other edge, where this method can't follow it. The distortion that traps the hole costs 1.34 eV, so that its light would peak at 3.04 eV."]}, "run_times": {"this_property": ["Our DFT code, HSE06 single point with band energies (44 atoms, 2×2×2 k-mesh, bands at 1 k-point): 3.5 min on 16 vCPUs (AMD EPYC).", "Our DFT code, r²SCAN single point with band energies (44 atoms, 32 k-points, bands at 4 k-points): 16 s on 16 vCPUs (AMD EPYC).", "Our DFT code, r²SCAN DFPT Γ-point phonons, permittivity and Born charges with their ground state (44 atoms, 3×3×3 k-mesh, further k-points of its own for the field's response): 4.9 min on 16 vCPUs (AMD EPYC).", "pydefect, finite-size charge corrections, 32 runs: 2 to 3 s each on 4 vCPUs, summing to 71 s.", "Its runs, timed or not, include those on the perfect crystal, and any on an element, but not those behind its hull of competing phases."]}}